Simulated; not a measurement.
{"formula": "Rb2PuCl5", "space_group": "Pnma", "property": "surface energy and band edges", "of": {"face": "(1 1 0)", "termination": "Cl, with Cl at 0.13 Å, Cl at 0.26 Å and Cl at 0.59 Å beneath it as cut"}, "method": {"name": "r²SCAN+rVV10 on a slab", "program": "dft"}, "notes": ["The cut breaks 12.7 Rb–Cl (3.23 to 3.78 Å) and 3.2 Pu–Cl (2.83 to 2.87 Å) bonds per nm², for the two new faces together.", "The slab is bare and stoichiometric. A learned potential (PET-OMat) chose its cut and starting positions, from which r²SCAN+rVV10 relaxed it.", "The values leave out spin–orbit coupling.", "The remaining notes are on the crystal's structure and ground state.", "A partly filled 5f shell has several states in r²SCAN, and a calculation can end in one that is up to 0.1 eV per atom above the lowest, with another gap and another ranking of the magnetic orders.", "r²SCAN puts the filled 5f levels of plutonium too high and the empty ones too low, so the real gap may be much wider than r²SCAN's, as it was by 1.5 to 2 eV in our tests of three dioxides.", "With spin–orbit coupling a gap in r²SCAN+rVV10 is usually too narrow, so it needn't be nearer the real one than the gap without.", "r²SCAN+rVV10 can choose the wrong magnetic order, or give one to a crystal that really has none."], "caution": "Some of these results are doubtful; see the notes after them.", "values": {"surface_energy_J_per_m2": null, "ionisation_energy_eV": null, "electron_affinity_eV": null}, "structure": {"cell": {"a": 12.874, "b": 8.959, "c": 8.035}, "sites": [["Rb", "8d", 0.169, 0.0078, 0.0642], ["Pu", "4c", 0.0035, 0.25, 0.5656], ["Cl", "4c", 0.009, 0.25, 0.9133], ["Cl", "4c", 0.1831, 0.25, 0.3848], ["Cl", "4c", 0.2982, 0.25, 0.8478], ["Cl", "8d", 0.0715, 0.5405, 0.6686]], "relaxed_in": "r²SCAN+rVV10", "starting_structure": "a calculated one from the Materials Project", "slab": {"atoms": 64, "thickness_A": 14.7, "surface_cell": {"a": 8.03, "b": 15.68, "gamma": 90.0}}}, "ground_state": {"method": "r²SCAN+rVV10", "program": "dft", "energy_above_hull_meV_per_atom": 0, "magnetic_order": "ferromagnetic", "kind_of_order_is_decided_in_this_method": false}, "notes_on_the_results": {"notes": ["The slab, or the cell that it's set against, may not have kept the crystal's state of spins and orbitals. So its figures are unreliable, and none is given as a value.", "The remaining notes are on the crystal's structure and ground state.", "The ground state's moments on plutonium are the spins alone, without the orbital moments that spin–orbit coupling brings. The real moments on plutonium, and their order, may be quite different, or they may vanish.", "The magnetic order is undecided, since the lowest states are too close to rank with confidence.", "The ground state's band edges weren't searched for again with spin–orbit coupling, so its gap with that may be too wide."], "on_the_method": {"known_error": "None applies, since it gives no value."}}, "run_times": {"this_property": ["The learned potential PET-OMat, first guess at the structure, which DFT may not use (32 atoms): 11 s on 4 vCPUs (AMD EPYC).", "The learned potential PET-OMat, screening and relaxations of candidate slabs, 4 runs (at most 96 atoms): from 66 s (1 face) to 8.2 min (13 faces) on 16 vCPUs (AMD EPYC), summing to 13 min.", "r²SCAN+rVV10 relaxation in a fixed cell, 6 runs (spin-polarised, cell with vacuum): from 6.0 min (32 atoms, 9 k-points, 4 steps) to 1.9 h (64 atoms, 6 k-points, 12 steps) on 16 vCPUs (AMD EPYC), summing to 4.4 h.", "r²SCAN+rVV10 relaxation in a fixed cell (96 atoms, 6 k-points, spin-polarised, cell with vacuum, 3 steps): 32 min on 32 vCPUs (Intel Xeon).", "r²SCAN+rVV10 single point, with its SCF unconverged, 2 runs (64 atoms, 8 k-points, spin-polarised, cell with vacuum): 48 to 56 min each on 16 vCPUs.", "r²SCAN+rVV10 single point, 4 runs (spin-polarised, cell with vacuum): from 25 min (96 atoms, 12 k-points) to 82 min (64 atoms, 8 k-points) on 32 vCPUs, summing to 3.5 h.", "r²SCAN+rVV10 single point, 9 runs (spin-polarised): from 90 s (32 atoms, 48 k-points) to 21 min (64 atoms, 16 k-points, cell with vacuum) on 16 vCPUs, summing to 68 min.", "r²SCAN+rVV10 single point with band energies, 2 runs (96 atoms, spin-polarised, cell with vacuum): 33 min (12 k-points, bands at 14 k-points) and 37 min (8 k-points, bands at 17 k-points) on 32 vCPUs (Intel Xeon).", "r²SCAN+rVV10 single point with band energies, 3 runs (spin-polarised): from 75 s (32 atoms, 8 k-points, bands at 1 k-point) to 33 min (64 atoms, 16 k-points, bands at 16 k-points, cell with vacuum) on 16 vCPUs, summing to 37 min.", "HSE06 single point with band energies, 2 runs (32 atoms, 8 k-points, bands at 1 k-point, spin-polarised): 8.3 to 11 min each on 32 vCPUs (AMD EPYC).", "PBEsol+U single point, 2 runs (32 atoms, 4 k-points, spin-polarised): 26 to 51 s each on 4 vCPUs (AMD EPYC).", "PBEsol+U search for the lowest filling of the orbitals (32 atoms, 4 k-points, spin-polarised, light settings): 3.7 min on 4 vCPUs (AMD EPYC).", "HSE06 single point, with its SCF unconverged, 2 runs (64 atoms, 4 k-points, spin-polarised, cell with vacuum): 13 to 27 min each on 32 vCPUs.", "HSE06 single point, out of memory (64 atoms, 4 k-points, spin-polarised, cell with vacuum): 24 s on 32 vCPUs (Intel Xeon).", "HSE06 single point, unfinished (64 atoms, 4 k-points, spin-polarised, cell with vacuum): 5.0 h on 32 vCPUs (AMD EPYC).", "HSE06 single point (32 atoms, 4 k-points, spin-polarised, cell with vacuum): 54 min on 16 vCPUs (AMD EPYC).", "Together these used 504 vCPU-hours.", "These runs were for 4 cuts of its faces together."]}}